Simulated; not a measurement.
{"formula": "MgZnO2", "space_group": "I-42d", "property": "electronic permittivity and Born charges", "method": {"name": "HSE06 perturbation theory, with the ions held, on the structure from r²SCAN", "program": "dft", "known_error": "In our tests of HSE06 on 19 crystals without moments, the electronic permittivity was typically 2% from the measured one, and at worst 35% too low."}, "notes": ["The indices and the reflectance, at normal incidence, hold well below the gap and above the vibrations, and the polarisability is by Clausius and Mossotti's relation. A single permittivity is a mean over directions, and the single index and the reflectance follow from the mean electronic permittivity. The principal indices are listed lowest first, and the birefringence is their spread.", "Tensors have x along a and y in the plane of a and b, and a Born tensor is that of the atom at its site's listed position, with a row for each direction of the field.", "The structure's stability wasn't tested in HSE06.", "The remaining notes are on the crystal's structure and ground state.", "The gap in r²SCAN is typically 20 to 30% too narrow, by our tests."], "caution": "The crystal's structure or ground state is in some doubt; see the notes after the results.", "values": {"electronic_permittivity": 3.2, "refractive_index": 1.79, "principal_refractive_indices": [1.785, 1.785, 1.796], "birefringence": 0.01, "reflectance_below_the_gap": 0.08, "electronic_polarisability_Å3_per_formula_unit": 4.77, "electronic_permittivity_tensor": [[3.19, 0, 0], [0, 3.19, 0], [0, 0, 3.22]], "born_charges_e": [{"site": "Mg", "mean": 1.88, "tensor": [[1.92, 0.09, 0], [-0.09, 1.92, 0], [0, 0, 1.82]]}, {"site": "Zn", "mean": 1.99, "tensor": [[1.95, -0.12, 0], [0.12, 1.95, 0], [0, 0, 2.08]]}, {"site": "O", "mean": -1.94, "tensor": [[-1.93, 0, 0], [0, -1.93, 0.23], [0, 0.21, -1.95]]}]}, "structure": {"cell": {"a": 4.541, "c": 9.161}, "sites": [["Mg", "4a", 0, 0, 0], ["Zn", "4b", 0, 0, 0.5], ["O", "8d", 0.2472, 0.25, 0.125]], "relaxed_in": "r²SCAN", "starting_structure": "a calculated one from the Alexandria database"}, "ground_state": {"method": "r²SCAN", "program": "dft", "energy_above_hull_meV_per_atom": 69, "magnetic_order": "none"}, "notes_on_the_results": {"notes": ["The remaining notes are on the crystal's structure and ground state.", "Another structure of this formula, one from the Materials Project in space group R-3m, lies 19 meV per atom below the crystal."]}, "run_times": {"this_property": ["HSE06 single point (8 atoms, 75 k-points): 12 s on 16 vCPUs (AMD EPYC).", "HSE06 DFPT permittivity and Born charges with their ground state (8 atoms, 75 k-points, 144-point k-mesh for the field's response in a reduced basis, 1,080-point k-mesh for the sum of the electric susceptibility, 3×3×3 k-mesh for the exact exchange in that response): 8.9 min on 32 vCPUs (AMD EPYC).", "Together these used 4.8 vCPU-hours."]}}